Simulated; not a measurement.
{"formula": "Co2NiIr", "space_group": "I-4m2", "property": "plasma frequency and Fermi velocity", "method": {"name": "r²SCAN", "program": "The DFT code and BoltzTraP2 26.3.1", "known_error": "In our tests on 28 metals, its plasma frequencies missed the measured ones by 13% in the median and were mostly too high, most of all in the magnets Fe and FeSn, at 1.7 and 2.6 times the measured."}, "notes": ["BoltzTraP2 interpolated the bands from 2555 irreducible k-points. The sums over the Fermi surface are at 300 K, without spin–orbit coupling. The plasma frequency is Drude's, unscreened. All electrons are taken to have one mean free path λ, which isn't calculated. Correlations that make electrons heavier are left out.", "These are the figures of the magnetic order that is given, and can change much with that order.", "The remaining notes are on the crystal's structure and ground state.", "r²SCAN puts the magnetic metals Cr, Fe and Co too low in energy beside many of their compounds, so one that has been made can seem unstable, most of all where that element is among its competing phases.", "The magnetic orders were compared without spin–orbit coupling, which is strong on Ir, and can change which is lowest.", "r²SCAN can give a metal moments that are too large, or that the real one lacks, and can choose the wrong order."], "values": {"plasma_frequency_eV": 5.64, "rms_fermi_velocity_1e5_m_per_s": 4.65, "resistivity_times_mean_free_path_1e-16_ohm_m2": 8.36, "lowest_plasma_frequency_eV": 5.5, "highest_plasma_frequency_eV": 5.71, "resistivity_times_mean_free_path_along_best_axis_1e-16_ohm_m2": 8.35, "resistivity_times_mean_free_path_along_worst_axis_1e-16_ohm_m2": 8.38, "spin_polarisation_of_current_percent": 26}, "structure": {"cell": {"a": 3.642, "c": 7.14}, "sites": [["Co", "2a", 0, 0, 0], ["Co", "2c", 0, 0.5, 0.25], ["Ni", "2b", 0, 0, 0.5], ["Ir", "2d", 0, 0.5, 0.75]], "relaxed_in": "r²SCAN", "starting_structure": "a calculated one from the Alexandria database"}, "ground_state": {"method": "r²SCAN", "program": "dft", "energy_above_hull_meV_per_atom": 13, "magnetic_order": "ferromagnetic"}, "notes_on_the_results": {"notes": ["The plasma frequency is 5.71 eV in the ab plane and 5.50 along c, with a root mean square of 5.64.", "The resistivity times λ is 8.35 × 10⁻¹⁶ Ω m² in the ab plane and 8.38 along c, with a harmonic mean of 8.36.", "The mean plasma frequency is 4.48 eV for the majority spin and 3.44 eV for the minority spin, which add in squares. In these sums the two spins have 0.18 and 0.49 states per eV and atom, with root-mean-square velocities of 7.08 and 3.31 × 10⁵ m/s. With one relaxation time, the current's spin polarisation is 26%, in favour of the majority spin."]}, "run_times": {"this_property": ["r²SCAN single point with band energies, 11 runs (4 atoms, 4,500 k-points, spin-polarised): from 11 s (bands at 320 k-points) to 39 s (bands at 453 k-points) on 16 vCPUs, summing to 4.8 min.", "BoltzTraP2, band interpolation and Boltzmann transport, 4 runs (4 atoms, 12 bands): from 28 s (380 irreducible k-points) to 81 s (2,555 irreducible k-points) on 4 vCPUs (AMD EPYC), summing to 2.8 min.", "Together these used 88 vCPU-minutes."]}}